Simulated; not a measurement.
{"formula": "KBiMnBr6", "space_group": "P-31c", "property": "band gap", "method": {"name": "HSE06, without phonons or spin–orbit coupling, but for the values that name the coupling", "program": "dft", "known_error": "In our tests on 44 magnetic insulators of 3d metals, HSE06 missed the measured gap, mostly an edge of absorption, by 0.7 eV on average, and was usually too wide."}, "notes": ["Whether the gap is direct is judged in the zone of the magnetic cell, which is twice as large as the crystal's primitive cell and folds its bands.", "Excitations within a partly filled d shell can absorb light far below this gap.", "That is with the moments along c, and is only an estimate, since a magnet's band edges may be other states in the two methods.", "The remaining notes are on the crystal's structure and ground state.", "r²SCAN+U+rVV10 can choose the wrong magnetic order, or give one to a crystal that really has none."], "caution": "The crystal's structure or ground state is in some doubt; see the notes after the results.", "values": {"band_gap_eV": 4.31, "gap_type": "direct", "least_direct_gap_eV": 4.31, "band_gap_with_spin_orbit_eV": 3.31, "sizes_of_the_largest_moments_within_atomic_spheres_μB": {"Mn": 4.57}}, "structure": {"cell": {"a": 7.178, "c": 13.752}, "sites": [["K", "2b", 0, 0, 0], ["Bi", "2c", "1/3", "2/3", 0.25], ["Mn", "2d", "2/3", "1/3", 0.25], ["Br", "12i", 0.0179, 0.3777, 0.6337]], "relaxed_in": "r²SCAN+U+rVV10 (U = 1.7 eV on Mn)", "starting_structure": "a calculated one from the Alexandria database"}, "ground_state": {"method": "r²SCAN+U+rVV10", "program": "dft", "energy_above_hull_meV_per_atom": 21, "band_gap_eV": 3.73, "band_gap_with_spin_orbit_eV": 2.72, "magnetic_order": "antiferromagnetic", "kind_of_order_is_decided_in_this_method": false}, "notes_on_the_results": {"notes": ["The gap with spin–orbit coupling is HSE06's, less the 1.00 eV that the coupling takes from the gap in r²SCAN+U+rVV10 on this structure.", "The remaining notes are on the crystal's structure and ground state.", "The magnetic order is undecided, since the lowest states are too close to rank with confidence. The spins lie 7.2 Å or more apart and hardly couple, so they would be paramagnetic at all but the lowest temperatures.", "The gap depends on the order: in r²SCAN+U+rVV10 and on the same k-points, another state, with a net moment of 5.0 μB per formula unit, has a gap that is 0.06 eV narrower.", "The ground state's band edges weren't searched for again with spin–orbit coupling, so its gap with that may be too wide."]}, "run_times": {"this_property": ["HSE06 single point with band energies (36 atoms, 4 k-points, bands at 7 k-points, spin-polarised): 4.6 min on 32 vCPUs (Intel Xeon)."]}}